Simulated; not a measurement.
{"material": "amorphous Y₂O₃", "defect": "Yb in place of Y", "method": "These results are calculated by density functional theory, in the hybrid HSE06 unless a key names another functional. The film is modelled by 6 periodic cells, with no surface, which were chosen from 12 for a low energy and a wide gap. First the learned potential PET-MAD-S 1.6 quenched them from the melt at about 600 K/ps, with springs to keep hot anions from pairing. r²SCAN then aged each by keeping whichever of over 100 local disturbances lowered it, and r²SCAN+rVV10 relaxed it to zero stress. Plain r²SCAN then relaxed its atoms once more. Each site is a random Y atom of a cell. The film only relaxes about the defect, and isn't melted or annealed with it, so an impurity that was there during growth may be bonded otherwise. Our plane-wave PAW DFT code relaxed each charge at fixed volume and spin, first in r²SCAN (500 eV) from distorted starts and from the neighbouring charges' structures, and then in HSE06 (450 eV) from the best of those, at the k-point (¼, ¼, ¼), with Γ too for the band edges. Spin–orbit coupling and zero-point motion are left out. Charged cells have Kumagai and Oba's correction, and vertical levels that of Gake et al., both in our own code, with the film's dielectric constants from perturbation theory in r²SCAN, at Γ in one to three of its cells.", "known_error": "In our tests, mostly on vacancies, H and main-group guests in oxides and nitrides, a site's thermodynamic level in HSE06 moved by 0.05 eV in VASP at the same structures (root mean square), by 0.2 in a cell four times as large, and by 0.2 with 60% more starts, which moved a mean of six sites by 0.1. Most hardly moved, and a few by 1 eV or more. Those starts moved HSE06's vertical levels by 0.4 eV, and formation energies in both HSE06 and r²SCAN by 0.2, apart from two sites in Si₃N₄. Where we compared them, HSE06's gaps of such cells lay from about 1.5 eV under measured ones (SiO₂ and AlN) to about 1 over (Nb₂O₅), so whether a level near an edge is in a real film's gap isn't settled.", "check_against_measurements": "In HSE06, eleven vertical levels in amorphous oxides were 0.9 eV from measured absorption, photoemission and detrapping energies (root mean square), which misses our bar of 0.6, though an absorption also has the attraction that these leave out. The error in a change was 1.2 eV, against 2.1 for predicting none. HSE06's thermodynamic levels in two silicate glasses failed against redox potentials in melts: under 80% of pairs were in order, and changes were worse than predicting none. A melt compensates each charge and these cells don't, and the errors follow the defect's charge, by about 1 eV for each unit.", "warnings": ["Where a relaxed state has an unpaired hole on the film's anions, its spin was only tried parallel to the 4f shell's."], "definitions": "A level is the Fermi level at which two relaxed charges are equal in energy, whatever barrier lies between them. A vertical level keeps the atoms of its first charge, and has no attraction between electron and hole. Each method's edges are its own highest filled and lowest empty levels of the same cell with nothing added. They can be tail states, and they and the film's own traps can lie on the miscoordinated atoms that a fast quench leaves. U is the level at which a charge gains an electron less that at which it loses one. It is given only at sites where every carrier is on or beside the defect, and the spin on the Yb changes in both steps with no bond between anions made or broken, so its mean needn't be the difference of the mean levels. A carrier counts as spread if under about half of it lies in a sphere of 15 atoms' volume. So small a cell can't hold a shallow, hydrogen-like state. A state with no unpaired electron is spin-restricted. Each method has its own state of each charge, which is the lowest that it found, except that one with a spread carrier has to be 0.7 eV lower to count, and one with a carrier trapped elsewhere 0.5 eV. Charges that weren't tried can be lower, as the film itself can trap further carriers. A bond is any contact within 0.45 Å of the covalent radii's sum that no third atom bridges at over 80°. Formation energies have the Fermi level at the method's own valence edge, and exchange atoms with fcc Yb and hcp Y. They leave out what the glass itself gained, where undoing the defect shows a gain. If the Yb held all the change, its formal valence would be the charge plus 3. An atom's spin or share is that in its Voronoi cell.", "charges_tried": ["+1", "0", "−1"], "site": "1 of 6", "place_angstrom": [9.85, 4.14, 4.25], "bonds_of_the_Y_that_was_there_in_r2scan": "O at 2.21, O at 2.23, O at 2.29, O at 2.30, O at 2.31, O at 2.43, O at 2.62 Å", "the_host_cells_atoms_by_number_of_bonds_in_r2scan": {"O": {"3": 5, "4": 50, "5": 8}, "Y": {"5": 7, "6": 25, "7": 10}}, "structure_before_relaxing_made_from_the_r2scan_host": {"lattice_angstrom": [[11.447, -0.63, -0.244], [-0.638, 11.466, -0.022], [-0.244, -0.023, 11.673]], "positions_angstrom": {"O1": [-1.3, 8.05, 9.41], "O2": [4.0, 6.81, 1.07], "O3": [8.8, 2.86, 5.85], "O4": [5.78, 7.63, 10.73], "O5": [1.81, 8.59, 10.9], "O6": [0.43, 0.44, 5.36], "O7": [6.65, 5.48, 5.06], "O8": [5.07, 10.52, 9.45], "O9": [8.83, 3.55, 8.6], "O10": [-0.7, 9.16, 1.56], "O11": [3.19, 5.46, 10.07], "O12": [2.24, 10.98, 5.9], "O13": [8.28, -0.29, 6.14], "O14": [6.26, 0.09, 3.66], "O15": [3.52, 0.38, 0.17], "O16": [0.03, 3.44, 5.48], "O17": [-0.06, -0.43, 8.0], "O18": [3.64, 8.21, 5.31], "O19": [1.57, 3.21, 3.0], "O20": [1.84, 8.87, 2.62], "O21": [0.8, 0.23, 2.47], "O22": [4.72, 2.77, 2.0], "O23": [3.01, 5.08, 6.77], "O24": [7.94, 8.95, 0.89], "O25": [8.37, 0.71, 9.54], "O26": [5.53, 4.9, 7.53], "O27": [2.99, 2.26, 8.83], "O28": [9.39, 0.52, 3.33], "O29": [6.64, 1.1, 11.92], "O30": [5.51, 8.12, 3.34], "O31": [0.7, 2.22, -0.08], "O32": [1.08, 6.11, 1.84], "O33": [-0.35, 8.97, 4.67], "O34": [5.81, 2.56, 5.43], "O35": [0.27, 5.18, 10.81], "O36": [4.89, 10.85, 6.35], "O37": [9.27, 5.97, 3.02], "O38": [9.59, -0.06, 0.45], "O39": [6.35, 5.49, 1.85], "O40": [11.61, 1.63, 8.48], "O41": [9.11, 3.28, -0.02], "O42": [0.09, 5.55, 8.01], "O43": [2.23, 10.83, 8.69], "O44": [5.15, 9.82, 0.6], "O45": [5.81, 1.82, 8.56], "O46": [5.98, 4.23, 10.79], "O47": [6.59, 8.0, 6.32], "O48": [10.36, 3.0, 2.43], "O49": [-0.21, 10.53, -0.76], "O50": [1.36, 8.22, 7.58], "O51": [3.91, 5.42, 4.12], "O52": [2.92, 2.34, 5.83], "O53": [8.22, 9.22, 4.02], "O54": [7.69, 6.01, 8.68], "O55": [8.14, 9.51, 9.65], "O56": [3.49, 0.3, 3.05], "O57": [7.76, 3.11, 3.06], "O58": [9.33, 6.18, -0.13], "O59": [0.42, 6.11, 4.71], "O60": [4.09, 7.62, 8.34], "O61": [9.28, 5.51, 5.91], "O62": [2.62, 3.92, 0.46], "O63": [9.37, 8.07, 6.42], "Y64": [1.16, 10.48, 4.11], "Y65": [1.22, 10.2, 0.86], "Y66": [7.77, 1.39, 4.68], "Y67": [0.34, 4.14, 1.16], "Y68": [1.62, 0.89, 7.28], "Y69": [4.86, 6.48, 6.02], "Y70": [3.28, 9.46, 7.07], "Y71": [6.36, 11.52, 7.91], "Y72": [11.13, 6.74, 6.16], "Y73": [5.57, 5.92, 9.46], "Y74": [9.8, 5.29, 9.64], "Y75": [4.41, 0.82, 4.96], "Y76": [7.59, 4.46, 6.9], "Y77": [2.62, 1.95, 1.62], "Y78": [8.35, 4.93, 1.28], "Y79": [1.99, 4.41, 4.89], "Y80": [5.32, 0.27, 1.66], "Y81": [4.69, 4.58, 0.61], "Y82": [-2.12, 10.66, 2.46], "Y83": [8.75, 1.7, 1.48], "Y84": [0.02, 1.93, 3.84], "Y85": [0.39, 9.52, 9.13], "Y86": [10.55, 3.02, 7.24], "Y87": [8.13, 7.09, 4.72], "Y88": [2.1, 6.53, 0.02], "Y89": [10.53, 0.22, 10.05], "Y90": [3.43, 7.42, 3.22], "Y91": [7.4, 2.61, 10.11], "Y92": [9.57, 10.1, 5.76], "Y93": [6.12, 7.79, 1.3], "Y94": [7.08, 10.56, -0.57], "Y95": [2.21, 6.3, 8.28], "Y96": [4.32, 3.16, 7.29], "Y97": [4.16, 0.7, 9.82], "Y98": [1.54, 3.42, 10.1], "Y99": [4.05, 8.82, 10.4], "Y100": [8.08, 8.0, 8.1], "Y101": [6.09, 9.63, 4.83], "Y102": [5.78, 4.07, 3.63], "Y103": [9.33, 8.27, 11.15], "Y104": [-0.12, 7.55, 2.96], "Yb105": [9.85, 4.14, 4.25]}}, "gap_in_hse06_ev": 5.4, "gap_in_r2scan_ev": 4.39, "levels": [{"charges": "+1/0", "above_valence_edge_in_hse06_ev": 0.53, "below_conduction_edge_in_hse06_ev": 4.87, "above_valence_edge_in_r2scan_ev": 0.03, "notes_on_hse06": ["Here the spin changes on the atoms beside the Yb, and hardly on the Yb itself."]}, {"charges": "0/−1", "above_valence_edge_in_hse06_ev": 4.56, "below_conduction_edge_in_hse06_ev": 0.84, "above_valence_edge_in_r2scan_ev": 3.26}], "vertical_levels": [{"from_charge": "+1", "to_charge": "0", "above_valence_edge_in_hse06_ev": 2.28, "below_conduction_edge_in_hse06_ev": 3.12}, {"from_charge": "0", "to_charge": "−1", "above_valence_edge_in_hse06_ev": 5.65, "below_conduction_edge_in_hse06_ev": -0.24, "notes_on_hse06": ["Here it lies within the conduction band."]}, {"from_charge": "−1", "to_charge": "0", "above_valence_edge_in_hse06_ev": 3.37, "below_conduction_edge_in_hse06_ev": 2.03}], "states_in_hse06": [{"charge": "+1", "unpaired_electrons": 2, "carriers": "on or beside the defect", "lowest_of_the_charges_tried_at_fermi_levels": "below 0.53 eV", "formation_energy_in_r2scan_ev": 0.92, "correction_included_in_hse06_ev": 0.15, "bonds_of_the_added_Yb": "O at 2.19, O at 2.22, O at 2.23, O at 2.24, O at 2.27, O at 2.40, O at 2.51 Å", "atoms_with_most_spin": [{"atom": "Yb105", "spin": 0.98}, {"atom": "O59", "spin": 0.67, "from_the_added_atom_angstrom": 2.5, "bonds": "Y at 2.35, Y at 2.36, Yb at 2.51, Y at 2.62 Å"}, {"atom": "O16", "spin": 0.29, "from_the_added_atom_angstrom": 2.3, "bonds": "Y at 2.27, Yb at 2.27, Y at 2.29, Y at 2.34 Å"}], "other_minima": [{"uncorrected_energy_over_this_in_hse06_ev": 0.09, "unpaired_electrons": 2}], "unpaired_electrons_tried_in_either_method": [2], "starts": {"HSE06": 3, "r²SCAN": 9}, "largest_force_ev_per_angstrom": 0.032, "relaxed_positions_of_atoms_that_moved_over_0.15_angstrom": {"O16": [0.03, 3.67, 5.4], "O33": [-0.16, 8.76, 4.71], "O59": [0.44, 5.9, 4.81], "Y79": [2.16, 4.29, 4.87], "Yb105": [9.71, 4.1, 4.2]}}, {"charge": "0", "unpaired_electrons": 1, "carriers": "on or beside the defect", "lowest_of_the_charges_tried_at_fermi_levels": "above 0.53 eV and below 4.56 eV", "formation_energy_in_r2scan_ev": 0.95, "bonds_of_the_added_Yb": "O at 2.19, O at 2.20, O at 2.26, O at 2.27, O at 2.28, O at 2.35, O at 2.73 Å", "atoms_with_most_spin": [{"atom": "Yb105", "spin": 0.98}], "unpaired_electrons_tried_in_either_method": [1], "starts": {"HSE06": 1, "r²SCAN": 8}, "largest_force_ev_per_angstrom": 0.027, "relaxed_positions_of_atoms_that_moved_over_0.15_angstrom": {"O46": [5.86, 4.16, 10.69]}}, {"charge": "−1", "unpaired_electrons": 0, "carriers": "on or beside the defect", "lowest_of_the_charges_tried_at_fermi_levels": "above 4.56 eV", "formation_energy_in_r2scan_ev": 4.21, "correction_included_in_hse06_ev": 0.06, "bonds_of_the_added_Yb": "O at 2.28, O at 2.31, O at 2.36, O at 2.39, O at 2.40, O at 2.63, O at 2.72 Å", "unpaired_electrons_tried_in_either_method": [0], "starts": {"HSE06": 2, "r²SCAN": 9}, "largest_force_ev_per_angstrom": 0.045, "relaxed_positions_of_atoms_that_moved_over_0.15_angstrom": {"O4": [5.67, 7.54, 10.79], "O46": [5.8, 4.13, 10.65], "O59": [0.61, 6.2, 4.74]}}]}